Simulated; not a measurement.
{"formula": "CsBaFe3F12", "space_group": "C2/c", "property": "Bader charges", "method": {"name": "r²SCAN+U (U = 2.5 eV on Fe), with Bader's analysis of the density", "program": "our DFT code", "known_error": "In our tests on over 100 crystals, our DFT code's and VASP's mean charges of an element differed by 0.01 e in the median, and by about 0.3 e at most, in perchlorates, where our DFT code's match a calculation with all the electrons."}, "notes": ["A Bader charge is not an oxidation state: in a salt it's usually smaller, and in an alloy it also counts how the atoms share the space.", "Our own script averages the atoms' charges, and gives any maximum of the density on a bond between two like atoms of a non-metal or metalloid to those atoms.", "The remaining notes are on the crystal's structure and ground state.", "A non-collinear magnetic order, of which none was calculated, may be lower.", "In our tests on five chlorides and bromides, the gap in r²SCAN with a U was up to 1.5 eV too narrow. We have tested no fluoride, whose gap may be several eV too narrow.", "r²SCAN+U can choose the wrong magnetic order, or give one to a crystal that really has none."], "values": {"mean_charges_e": {"Cs": 0.95, "Ba": 1.77, "Fe": 2.15, "F": -0.76}, "mean_basin_volumes_Å3": {"Cs": 39.3, "Ba": 24.4, "Fe": 7.2, "F": 15.2}}, "structure": {"cell": {"a": 17.507, "b": 10.051, "c": 14.968, "beta": 124.74}, "sites": [["Cs", "8f", 0.1161, 0.1027, 0.4668], ["Ba", "8f", 0.1291, 0.3684, 0.0009], ["Fe", "8f", 0.0923, 0.1829, 0.7241], ["Fe", "8f", 0.098, 0.4452, 0.2356], ["Fe", "8f", 0.2234, 0.1312, 0.2728], ["F", "4e", 0, 0.3878, 0.25], ["F", "4e", 0, 0.8745, 0.25], ["F", "8f", 0.001, 0.1634, 0.9257], ["F", "8f", 0.02, 0.4091, 0.0845], ["F", "8f", 0.0457, 0.3702, 0.6993], ["F", "8f", 0.1249, 0.0031, 0.2327], ["F", "8f", 0.1442, 0.2646, 0.2747], ["F", "8f", 0.1749, 0.1577, 0.126], ["F", "8f", 0.1729, 0.5016, 0.3803], ["F", "8f", 0.1773, 0.2023, 0.8777], ["F", "8f", 0.1803, 0.2361, 0.6909], ["F", "8f", 0.1956, 0.4832, 0.2122], ["F", "8f", 0.2221, 0.3981, 0.578]], "relaxed_in": "r²SCAN+U (U = 2.5 eV on Fe)", "starting_structure": "a measured one from the Crystallography Open Database"}, "ground_state": {"method": "r²SCAN+U", "program": "our DFT code", "energy_above_hull_meV_per_atom": 2, "magnetic_order": "antiferromagnetic"}, "run_times": {"this_property": ["Our DFT code, r²SCAN+U single point with Bader charges (136 atoms, 24 k-points, spin-polarised): 12 min on 32 vCPUs (Intel Xeon)."]}}